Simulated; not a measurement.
{"material": "amorphous Al₀.₆Si₀.₄O₀.₆₈N₀.₆₈ on 4H-SiC", "family": "amorphous insulators on GaN and silicon carbide", "design": {"channel": "4H-SiC", "host": "Al", "guest": "Si", "share": 0.4, "nitrogen": 0.5}, "what": "one cell of amorphous Al₀.₆Si₀.₄O₀.₆₈N₀.₆₈", "formula": "Al33N37O38Si22", "method": "Quenched from the melt with the learned potential PET-MAD, which also gave the vibrations, and relaxed with its cell in r²SCAN (our DFT code). The gap with vibrations is from one snapshot, so its difference from the gap at rest is noisy. A gap is at Γ. It passes over one filled level for every 20 anions, and up to as many empty ones that are spread over fewer than ten atoms. The optical permittivity is from r²SCAN in VASP.", "check_against_measurements": {"summary": "Barriers for holes were compared with 18 photoemission values from three groups, mostly of simple oxides on GaN. A change of insulator within one group's values was 0.63 eV off, against 1.03 eV for predicting no change, but among the metal oxides alone it was hardly better than predicting no change. Barriers for electrons failed the same check (1.6 eV off, no better than no change), and oxynitrides, the interface's own dipole and the other properties are unchecked.", "properties": {"barrier for holes": {"bar": "missed, with an error in a change of 0.63 eV, where 0.5 was allowed and predicting no change gives 1.03", "least_change_taken_as_resolved": "0.65 eV"}}, "failed": {"barrier for electrons": "an error in a change of 1.63 eV, against a bar of 0.50 and 1.60 for predicting no change"}}, "known_limit": "Against 12 measured cases on GaN and SiC, ten of this method's conduction edges were within about 0.8 eV, as often high as low. MgO's was about 3 eV too low, and that of an oxide of Al and Ti 1.5 eV too high. So a change in the barrier for electrons between insulators was no better than predicting none.", "caveats": ["By our own rule, a cell is partly crystallised if its cations' strongest Bragg peak is over half a perfect crystal's. Glassy ones have 0.15 to 0.4 of it, and some lie between.", "The hybrid's gaps of these glasses can miss those of real films by about 2 eV either way. Silica's is 9.9 eV against a measured 8.9 (Afanas'ev and Stesmans, 2000), and MgO's barriers on GaN are 2.3 eV for holes and 0.1 for electrons, against a measured 1.2 and 2.8 (Supardan and colleagues, 2019)."], "quench_ps": 14.1, "partly_crystallised": false, "density_g_cm3": 2.678, "optical_permittivity_zz": 3.117, "gap_ev": {"r2scan": 3.551, "hse06": 4.464, "dielectric_dependent_pbe0": 5.823, "dielectric_dependent_pbe0_with_vibrations": 5.633}, "cations": {"Al": {"anions_around": 4.061, "median_bond_angstrom": 1.855}, "Si": {"anions_around": 4.0, "median_bond_angstrom": 1.692}}, "largest_force_left_ev_angstrom": 0.026, "structure_from_learned_potential": {"lattice_angstrom": [[11.783, 0.0, 0.0], [0.0, 11.783, 0.0], [0.0, 0.0, 11.783]], "sites_fractional": [["Al", 0.1677, 0.0188, 0.2684], ["Si", 0.9683, 0.1429, 0.8278], ["Al", 0.4287, 0.9771, 0.326], ["N", 0.3816, 0.7549, 0.8359], ["O", 0.3155, 0.6037, 0.6952], ["Si", 0.6042, 0.409, 0.8693], ["Al", 0.3291, 0.3016, 0.6341], ["N", 0.1755, 0.6471, 0.888], ["Si", 0.2245, 0.4313, 0.1554], ["Si", 0.9221, 0.1618, 0.3657], ["O", 0.2035, 0.5531, 0.09], ["Si", 0.9631, 0.6412, 0.4534], ["O", 0.7372, 0.8795, 0.671], ["O", 0.774, 0.5637, 0.1143], ["Si", 0.0552, 0.5739, 0.8776], ["N", 0.7457, 0.4448, 0.9106], ["Al", 0.767, 0.7825, 0.7869], ["O", 0.5674, 0.505, 0.1555], ["N", 0.1299, 0.7875, 0.6716], ["O", 0.3424, 0.3031, 0.4033], ["N", 0.5336, 0.2401, 0.213], ["N", 0.1853, 0.162, 0.3253], ["Si", 0.8425, 0.5051, 0.0087], ["Al", 0.2438, 0.7256, 0.7641], ["Si", 0.2659, 0.8225, 0.1811], ["N", 0.9016, 0.514, 0.4681], ["O", 0.9345, 0.9893, 0.0747], ["Al", 0.6758, 0.2389, 0.2906], ["N", 0.926, 0.7905, 0.7756], ["Si", 0.6908, 0.507, 0.2147], ["N", 0.7784, 0.813, 0.9415], ["N", 0.8182, 0.3257, 0.521], ["Al", 0.4617, 0.4745, 0.0606], ["N", 0.7632, 0.1706, 0.1744], ["O", 0.3254, 0.2046, 0.0046], ["N", 0.3041, 0.9471, 0.2386], ["Al", 0.182, 0.1775, 0.0392], ["N", 0.0551, 0.0818, 0.7294], ["N", 0.1, 0.903, 0.4066], ["O", 0.722, 0.8055, 0.4199], ["O", 0.3592, 0.3975, 0.1376], ["O", 0.898, 0.2655, 0.8181], ["Al", 0.4206, 0.6063, 0.8183], ["Si", 0.2844, 0.1795, 0.4272], ["O", 0.5315, 0.1154, 0.0361], ["O", 0.6915, 0.7794, 0.2092], ["Si", 0.2639, 0.6416, 0.001], ["Al", 0.2159, 0.5729, 0.3653], ["Al", 0.4608, 0.2461, 0.0808], ["Si", 0.3549, 0.7425, 0.3992], ["Al", 0.1627, 0.8031, 0.5205], ["Al", 0.8365, 0.0327, 0.1746], ["Si", 0.4182, 0.8195, 0.9579], ["O", 0.8884, 0.9487, 0.518], ["N", 0.1052, 0.6629, 0.4389], ["Si", 0.792, 0.3541, 0.8056], ["O", 0.1435, 0.0469, 0.1047], ["Si", 0.9843, 0.9825, 0.4301], ["O", 0.3065, 0.8238, 0.4984], ["N", 0.056, 0.8762, 0.9348], ["Al", 0.0169, 0.4224, 0.7212], ["N", 0.6441, 0.1097, 0.6112], ["O", 0.9286, 0.7111, 0.3261], ["Al", 0.7763, 0.7107, 0.3108], ["Al", 0.0353, 0.338, 0.9928], ["N", 0.4989, 0.3552, 0.9601], ["O", 0.0661, 0.3196, 0.6383], ["N", 0.5433, 0.5158, 0.7935], ["Al", 0.5713, 0.1901, 0.7289], ["Al", 0.1139, 0.298, 0.2751], ["N", 0.9402, 0.6079, 0.9559], ["Al", 0.0059, 0.934, 0.7922], ["Al", 0.77, 0.9777, 0.9446], ["N", 0.9454, 0.0341, 0.2983], ["O", 0.5096, 0.6232, 0.6021], ["N", 0.3484, 0.6052, 0.4445], ["N", 0.3098, 0.7713, 0.0545], ["O", 0.8638, 0.4394, 0.7097], ["Si", 0.0008, 0.7195, 0.679], ["N", 0.9096, 0.3865, 0.0574], ["Si", 0.8151, 0.4555, 0.5728], ["O", 0.055, 0.1923, 0.9395], ["Al", 0.0864, 0.7713, 0.3141], ["Al", 0.6137, 0.8551, 0.319], ["N", 0.1765, 0.443, 0.2902], ["Si", 0.386, 0.5627, 0.5763], ["Si", 0.5177, 0.0489, 0.9139], ["O", 0.0049, 0.1242, 0.4812], ["O", 0.6899, 0.5029, 0.5961], ["Al", 0.7271, 0.0186, 0.7224], ["N", 0.7494, 0.3822, 0.266], ["O", 0.4182, 0.9575, 0.9375], ["Al", 0.6746, 0.8214, 0.064], ["Al", 0.8624, 0.3888, 0.3819], ["O", 0.3777, 0.4287, 0.5847], ["Al", 0.3812, 0.2703, 0.8805], ["N", 0.4039, 0.0897, 0.4374], ["Al", 0.6199, 0.0767, 0.156], ["O", 0.4697, 0.8116, 0.3556], ["N", 0.5886, 0.2433, 0.4356], ["N", 0.9149, 0.7195, 0.5635], ["O", 0.108, 0.8473, 0.1687], ["Al", 0.4699, 0.2764, 0.3429], ["O", 0.6958, 0.6716, 0.7319], ["O", 0.0298, 0.5814, 0.7306], ["Al", 0.0861, 0.1769, 0.6102], ["N", 0.1439, 0.3146, 0.1076], ["O", 0.2323, 0.1988, 0.5589], ["O", 0.0632, 0.4305, 0.8699], ["O", 0.3825, 0.5664, 0.9676], ["N", 0.8682, 0.0349, 0.8317], ["Si", 0.0597, 0.9393, 0.06], ["N", 0.2506, 0.7237, 0.2865], ["O", 0.4569, 0.2145, 0.6247], ["N", 0.7139, 0.9715, 0.0899], ["Al", 0.8048, 0.8314, 0.5444], ["O", 0.4654, 0.1526, 0.8316], ["O", 0.2957, 0.3131, 0.7756], ["Al", 0.7206, 0.2138, 0.5167], ["O", 0.7029, 0.5872, 0.324], ["Si", 0.5172, 0.1449, 0.5168], ["N", 0.641, 0.021, 0.8506], ["N", 0.9578, 0.2855, 0.3012], ["Al", 0.9315, 0.7681, 0.9329], ["O", 0.7867, 0.1544, 0.3961], ["N", 0.6604, 0.3055, 0.7765], ["Si", 0.6134, 0.5786, 0.6813], ["Al", 0.8473, 0.3017, 0.1685], ["N", 0.5754, 0.9978, 0.2841], ["O", 0.5391, 0.7872, 0.0148]]}, "structure_after_r2scan": {"lattice_angstrom": [[11.702, -0.311, -0.236], [-0.311, 11.884, 0.212], [-0.236, 0.212, 11.764]], "sites_fractional": [["Al", 0.1811, 0.0157, 0.2713], ["Si", 0.9635, 0.1492, 0.8281], ["Al", 0.4336, 0.9799, 0.3276], ["N", 0.3878, 0.7527, 0.8339], ["O", 0.3194, 0.601, 0.6946], ["Si", 0.6027, 0.4084, 0.8707], ["Al", 0.3334, 0.3005, 0.629], ["N", 0.1786, 0.6478, 0.8844], ["Si", 0.2235, 0.4345, 0.1629], ["Si", 0.9145, 0.1579, 0.3697], ["O", 0.2, 0.5512, 0.0885], ["Si", 0.96, 0.6438, 0.4549], ["O", 0.7351, 0.8813, 0.667], ["O", 0.7842, 0.5619, 0.1153], ["Si", 0.0533, 0.5764, 0.8768], ["N", 0.7478, 0.4439, 0.9119], ["Al", 0.7694, 0.7829, 0.7841], ["O", 0.5754, 0.5005, 0.1485], ["N", 0.1373, 0.7839, 0.6642], ["O", 0.3515, 0.2999, 0.4046], ["N", 0.53, 0.2404, 0.2112], ["N", 0.1871, 0.1585, 0.3223], ["Si", 0.8472, 0.5055, 0.0109], ["Al", 0.249, 0.721, 0.7579], ["Si", 0.2671, 0.8218, 0.1766], ["N", 0.899, 0.5142, 0.4706], ["O", 0.9342, 0.9825, 0.0814], ["Al", 0.6722, 0.229, 0.2909], ["N", 0.9301, 0.7967, 0.7715], ["Si", 0.6988, 0.5022, 0.2134], ["N", 0.7797, 0.8136, 0.9385], ["N", 0.817, 0.3258, 0.5278], ["Al", 0.4597, 0.4681, 0.0614], ["N", 0.7625, 0.1678, 0.1754], ["O", 0.3226, 0.2041, 0.0067], ["N", 0.3101, 0.9462, 0.2329], ["Al", 0.1789, 0.1824, 0.0461], ["N", 0.0512, 0.0942, 0.7346], ["N", 0.1047, 0.9079, 0.3963], ["O", 0.7214, 0.8031, 0.4212], ["O", 0.3583, 0.4094, 0.1533], ["O", 0.8907, 0.2663, 0.8223], ["Al", 0.4258, 0.6068, 0.8202], ["Si", 0.2874, 0.1763, 0.4272], ["O", 0.5354, 0.1124, 0.0331], ["O", 0.688, 0.7818, 0.2112], ["Si", 0.2669, 0.6384, 0.0004], ["Al", 0.2083, 0.5752, 0.3659], ["Al", 0.4672, 0.2348, 0.0743], ["Si", 0.3549, 0.7433, 0.3983], ["Al", 0.1678, 0.8044, 0.5152], ["Al", 0.8379, 0.0328, 0.1718], ["Si", 0.4195, 0.816, 0.957], ["O", 0.9054, 0.9399, 0.5236], ["N", 0.1025, 0.6658, 0.437], ["Si", 0.788, 0.3551, 0.8095], ["O", 0.143, 0.0491, 0.1112], ["Si", 0.9904, 0.9823, 0.4278], ["O", 0.3122, 0.8246, 0.4931], ["N", 0.0555, 0.8863, 0.9358], ["Al", 0.0156, 0.4263, 0.7195], ["N", 0.6369, 0.1098, 0.6115], ["O", 0.9237, 0.7158, 0.3256], ["Al", 0.7705, 0.7116, 0.3151], ["Al", 0.0322, 0.3395, 0.9969], ["N", 0.4945, 0.3532, 0.9606], ["O", 0.0654, 0.3276, 0.6389], ["N", 0.545, 0.5182, 0.7951], ["Al", 0.5697, 0.1826, 0.7326], ["Al", 0.1136, 0.294, 0.2796], ["N", 0.9434, 0.611, 0.9549], ["Al", 0.9992, 0.9466, 0.7953], ["Al", 0.7666, 0.9769, 0.9395], ["N", 0.9299, 0.0345, 0.3048], ["O", 0.5139, 0.6282, 0.6006], ["N", 0.3439, 0.6076, 0.4469], ["N", 0.3131, 0.7676, 0.055], ["O", 0.861, 0.44, 0.7116], ["Si", 0.0025, 0.7252, 0.6784], ["N", 0.9129, 0.3889, 0.0629], ["Si", 0.8087, 0.4545, 0.573], ["O", 0.0502, 0.1962, 0.9441], ["Al", 0.0843, 0.7722, 0.3096], ["Al", 0.6153, 0.8571, 0.3177], ["N", 0.1731, 0.4429, 0.2945], ["Si", 0.3871, 0.5641, 0.5779], ["Si", 0.5143, 0.0475, 0.9121], ["O", 0.0079, 0.1238, 0.4816], ["O", 0.6835, 0.4977, 0.5952], ["Al", 0.718, 0.0164, 0.7177], ["N", 0.7524, 0.3778, 0.2671], ["O", 0.4157, 0.9526, 0.9388], ["Al", 0.6787, 0.8175, 0.0625], ["Al", 0.8662, 0.3852, 0.388], ["O", 0.3841, 0.4308, 0.5857], ["Al", 0.3766, 0.2655, 0.8771], ["N", 0.3986, 0.0814, 0.4418], ["Al", 0.6265, 0.0691, 0.151], ["O", 0.4722, 0.812, 0.3556], ["N", 0.5856, 0.2446, 0.4318], ["N", 0.913, 0.7173, 0.562], ["O", 0.1077, 0.8427, 0.1636], ["Al", 0.4734, 0.2955, 0.3323], ["O", 0.7105, 0.6664, 0.7237], ["O", 0.0252, 0.586, 0.7314], ["Al", 0.0862, 0.1868, 0.6117], ["N", 0.1438, 0.3141, 0.1132], ["O", 0.2307, 0.2011, 0.5548], ["O", 0.058, 0.4341, 0.8722], ["O", 0.3826, 0.5643, 0.9684], ["N", 0.8626, 0.0365, 0.8279], ["Si", 0.0589, 0.9411, 0.0622], ["N", 0.2472, 0.7245, 0.2849], ["O", 0.4566, 0.2143, 0.623], ["N", 0.7135, 0.9696, 0.0834], ["Al", 0.8073, 0.8291, 0.5471], ["O", 0.4579, 0.1509, 0.8327], ["O", 0.2926, 0.3062, 0.7673], ["Al", 0.7164, 0.2142, 0.5171], ["O", 0.7052, 0.5812, 0.3214], ["Si", 0.5116, 0.1481, 0.5167], ["N", 0.6333, 0.0262, 0.8439], ["N", 0.9571, 0.2842, 0.3087], ["Al", 0.9353, 0.7703, 0.9317], ["O", 0.7802, 0.1546, 0.4023], ["N", 0.6521, 0.3065, 0.7813], ["Si", 0.6165, 0.5761, 0.6792], ["Al", 0.8479, 0.3025, 0.1741], ["N", 0.5805, 0.0002, 0.2841], ["O", 0.5408, 0.7837, 0.0144]]}, "run_times": ["r²SCAN and HSE06 on the channel's crystal in our DFT code (8 atoms): 8 s on 16 vCPUs (Intel Xeon).", "melt, quench and vibrations of the glass with PET-MAD, 6 runs (130 atoms): 3,363 to 4,250 s each on 4 vCPUs (AMD EPYC).", "r²SCAN relaxation of the glass in our DFT code, 6 runs (130 atoms): 141 to 482 s each on 16 vCPUs (AMD EPYC, Intel Xeon).", "levels of the glass in our DFT code, once with HSE06 and twice with dielectric-dependent PBE0, 6 runs (130 atoms): 267 to 592 s each on 16 vCPUs (Intel Xeon).", "melt and quench of the insulator on the channel with PET-MAD, 10 runs (300 atoms): 1,216 to 1,930 s each on 16 vCPUs (AMD EPYC, Intel Xeon).", "r²SCAN relaxation of the stack in our DFT code, 10 runs (396 atoms): 212 to 589 s each on 16 vCPUs (Intel Xeon)."]}